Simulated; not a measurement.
{"formula": "AgClO4·H2O", "space_group": "Pbca", "property": "relaxed structure and formation energy", "method": {"name": "r²SCAN+rVV10", "program": "dft", "known_error": "On layered crystals in our tests, it missed measured formation enthalpies by 0.08 eV per atom and volumes by 1.9% on average. Its competing phases and elements may have used any of our builds. Put on one zero, their energies agreed within 0.13 meV per atom in nine of ten, but about one magnetic run in fifty ended in another state."}, "notes": ["The hull is built from a list of measured and predicted phases of these elements, in the same method. Most of those were relaxed by a learned potential and then loosely by DFT, which in a few left the potential's cell as it was.", "In our tests the cohesive energies of 22 transition metals missed by 0.4 eV per atom on average, and a compound carries its elements' errors in proportion.", "The formation energy leaves out zero-point energy, which matters with so much hydrogen.", "A label such as H1 counts that element's sites, in the structure's order.", "The formation energy is relative to fcc Ag, H₂ molecules, Cl₂ molecules and O₂ molecules.", "Our list of phases has no other structure of this formula, so none was compared.", "r²SCAN+rVV10 puts Cu's and Ag's filled d levels too high, so such a compound's gap is typically 0.8 to 1.5 eV too narrow, and can close."], "values": {"formation_energy_eV_per_atom": -0.424, "energy_above_hull_meV_per_atom": 112, "cohesive_energy_eV_per_atom": 3.02, "band_gap_eV": 3.42, "gap_is_direct": true, "least_direct_gap_eV": 3.42, "density_g_per_cm3": 3.73, "volume_Å3_per_atom": 11.14, "magnetic_order": "none", "dimensions_of_bonding": 2, "is_polar": false, "nearest_neighbours_Å": {"H–O": 0.97, "Cl–O": 1.44, "Ag–O": 2.38}, "neighbours": {"Ag": "8 O at 2.38 to 2.88 Å", "H1 and H2": "1 O at 0.97 to 0.98 Å, facing 1 O at 1.84 to 1.90 Å (O–H···O 168 to 178°)", "Cl": "4 O (1 at 1.44, 1 at 1.45 and 2 at 1.46 Å)", "O1 and O4": "1 Cl at 1.45 to 1.46 Å and 2 Ag at 2.54 to 2.88 Å", "O2 and O5": "1 Cl at 1.44 to 1.46 Å and 1 Ag at 2.56 to 2.77 Å (Cl–O–Ag 132 to 134°)", "O3": "2 H at 0.97 and 0.98 Å (106° apart) and 2 Ag at 2.38 and 2.40 Å (Ag–O–Ag 102°)"}, "shortest_distances_of_other_pairs_Å": {"Ag–Ag": 3.72}, "lowest_mixture_of_other_formulas": [{"formula": "O2", "space_group": "C2/m", "share_of_atoms": 0.444, "formation_energy_eV_per_atom": -0.068, "structure_is_from": "the Materials Project"}, {"formula": "H2O", "space_group": "R-3", "share_of_atoms": 0.333, "formation_energy_eV_per_atom": -1.067, "structure_is_from": "the Materials Project"}, {"formula": "AgCl", "space_group": "Fm-3m", "share_of_atoms": 0.222, "formation_energy_eV_per_atom": -0.673, "structure_is_from": "the Materials Project"}], "energy_above_that_mixture_meV_per_atom": 112}, "measured": ["Measured at an unlisted temperature: a = 7.829 Å, b = 13.560 Å and c = 8.122 Å (Zeitschrift für Kristallographie 210, 879, 1995; COD 8104072). The relaxed volume is 7.0% smaller. In the measured cell, the relaxed fractional coordinates put every atom within 0.27 Å of its measured place.", "Measured: volume 11.98 Å³/atom (diffraction)."], "structure": {"cell": {"a": 7.435, "b": 13.096, "c": 8.24}, "sites": [["Ag", "8c", 0.1173, 0.1589, 0.2407], ["H", "8c", 0.1453, 0.6331, 0.5163], ["H", "8c", 0.1561, 0.5298, 0.4232], ["Cl", "8c", 0.1043, 0.6282, 0.8715], ["O", "8c", 0.0099, 0.1923, 0.5286], ["O", "8c", 0.011, 0.5375, 0.8206], ["O", "8c", 0.1386, 0.6029, 0.4083], ["O", "8c", 0.1583, 0.6875, 0.7291], ["O", "8c", 0.2354, 0.1009, 0.9637]], "relaxed_in": "r²SCAN+rVV10", "before_relaxation": {"source": "a measured one from the Crystallography Open Database", "space_group": "Pbca", "cell": {"a": 7.829, "b": 13.56, "c": 8.122}, "sites": [["Ag", "8c", 0.114, 0.165, 0.2395], ["H", "8c", 0.1413, 0.6233, 0.5138], ["H", "8c", 0.1426, 0.5333, 0.3934], ["Cl", "8c", 0.1159, 0.6267, 0.867], ["O", "8c", 0.0022, 0.1829, 0.5344], ["O", "8c", 0.0404, 0.5387, 0.8087], ["O", "8c", 0.1401, 0.6061, 0.3955], ["O", "8c", 0.163, 0.6878, 0.728], ["O", "8c", 0.2383, 0.1025, 0.964]]}}, "notes_on_the_results": {"notes": ["DFT reaches this structure both by itself and after a learned potential has taken the relaxation's first steps. No distortion of lower symmetry was looked for, except any that an order of spins or orbitals brings, so the crystal may be unstable against one.", "Its volume ends 7% smaller than in the measured structure from which it began. The calculation leaves out thermal and zero-point expansion.", "Through its 8 O, Ag shares edges with 2 Ag and 1 Cl, and corners with 2 Ag and 4 Cl. Through its 4 O, Cl shares an edge with 1 Ag, and corners with 4 Ag.", "The strongest bonds, judged by their lengths, form layers, and the shortest contact between those is H–O at 1.84 Å. Between atoms other than H it is Ag–O at 2.77 Å.", "The relaxed crystal is itself among the listed phases, one from the Materials Project, and the Materials Project or the COD lists a sample in its space group.", "No moments survive from a start with parallel spins.", "The band gap is direct, at Γ."]}, "run_times": {"relaxation_and_ground_state": ["The learned potential PET-MAD, first guess at the structure, which DFT may not use (72 atoms): 22 s on 4 vCPUs (Intel Xeon).", "r²SCAN+rVV10 single point, 2 runs (72 atoms, 18 k-points, spin-polarised): 16 to 26 s each on 16 vCPUs (AMD EPYC).", "r²SCAN+rVV10 relaxation, 4 runs (72 atoms): from 16 s (8 k-points, 7 steps) to 77 s (18 k-points, 12 steps) on 16 vCPUs, summing to 2.5 min.", "r²SCAN+rVV10 single point with band energies, 2 runs (72 atoms, 18 k-points): 14 s (bands at 5 k-points) and 44 s (bands at 60 k-points) on 16 vCPUs (AMD EPYC).", "Together these used 69 vCPU-minutes."]}}